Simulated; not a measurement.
{"formula": "AlSnBrCl4", "space_group": "C2/m", "property": "effective masses", "method": {"name": "r²SCAN+rVV10 without spin–orbit coupling or phonons, as the bare bands' conductivity masses, averaged over each edge's carriers at 300 K", "program": "The DFT code and BoltzTraP2 26.3.1", "known_error": "In our tests against HSE06 with spin–orbit coupling, r²SCAN's mean masses were 8% off for the electrons of 12 semiconductors and 13% off for the holes of nine, which were mostly too light."}, "notes": ["A carrier's mass is the harmonic mean over directions.", "The distance to the next band is the least at one k-point, among the states within 0.1 eV of the edge.", "Spin–orbit coupling on its heavy atoms can change the masses markedly.", "Coordinates of k are in the reciprocal axes of the conventional cell.", "The remaining notes are on the crystal's structure and ground state.", "The gap of a halide in r²SCAN+rVV10 is typically 25 to 35% too narrow, by our tests."], "structure": {"cell": {"a": 11.639, "b": 9.03, "c": 9.526, "beta": 114.49}, "sites": [["Al", "4i", 0.1404, 0, 0.3371], ["Sn", "4i", 0.4381, 0, 0.7635], ["Br", "4i", 0.3317, 0, 0.9689], ["Cl", "4i", 0.1589, 0, 0.571], ["Cl", "4i", 0.3286, 0, 0.3531], ["Cl", "8j", 0.0284, 0.1843, 0.2075]], "relaxed_in": "r²SCAN+rVV10", "starting_structure": "a calculated one from the Alexandria database"}, "values": {"electron_mass_mₑ": 0.82, "electron_masses_by_direction_mₑ": {"along b": 0.29, "at 16° from [101]": 5.5, "at 4° from [10−1]": 39}, "electron_mass_within_layers_mₑ": 0.55, "electron_density_of_states_mass_mₑ": 4.4, "effective_density_of_conduction_states_at_300_K_per_cm3": 2.3e+20, "conduction_bottom_at": "near k = (0.6, 0.5, −0.21)", "distance_to_the_next_conduction_band_eV": 0.07, "hole_mass_mₑ": 1.3, "hole_masses_by_direction_mₑ": {"along b": 0.74, "at 9° from c": 1.5, "at 9° from the normal to the bc plane": 3.6}, "hole_mass_within_layers_mₑ": 1.0, "hole_density_of_states_mass_mₑ": 2.2, "effective_density_of_valence_states_at_300_K_per_cm3": 8.3e+19, "valence_top_at": "zone-boundary point k = (0.5, 0.5, −0.5)", "distance_to_the_next_valence_band_eV": 0.22}, "ground_state": {"method": "r²SCAN+rVV10", "program": "dft", "energy_above_hull_meV_per_atom": 44, "magnetic_order": "none"}, "run_times": {"this_property": ["r²SCAN+rVV10 single point with band energies, 6 runs (14 atoms, 18 k-points): from 11 s (bands at 44 k-points) to 29 s (bands at 266 k-points) on 16 vCPUs (Intel Xeon), summing to 2.0 min.", "r²SCAN+rVV10 single point with band energies (14 atoms, 18 k-points, bands at 1 k-point): 13 s on 4 vCPUs (Intel Xeon).", "BoltzTraP2, band interpolation and Boltzmann transport (14 atoms, 5 bands, 823 irreducible k-points): 32 s on 4 vCPUs (AMD EPYC).", "Together these used 35 vCPU-minutes."]}}